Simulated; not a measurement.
{"material": "amorphous SiO₂/largely crystalline HfO₂ with an oxide layer of 50% Ge and 50% Ra", "family": "dipole layers between amorphous silica and largely crystalline hafnia", "design": {"dopant": "Ra", "codopant": "Ge", "share": 50}, "added_cations_1e14_per_cm2": {"Ge": 3.63, "Ra": 3.63}, "method": "Learned potentials made this structure. NEP89 quenched the two films, and PET-MAD relaxed them, and then, with every mass set to 25 u, melted the middle of the stack at 5000 K, held it at 3200 K for 4.5 ps, cooled it to 1400 K in 9 ps and then to 100 K, and relaxed it. r²SCAN at 500 eV (PAW, Γ point, dipole correction) then relaxed it for up to 12 steps, towards 0.12 eV/Å. Atoms tagged 0 stayed where the potentials put them, and those tagged 2 moved as one body. The undoped stacks' and crystalline oxides' values were calculated beforehand in the DFT code, with the same PAW files. A threshold shift is the vacuum step of a blank, which is the same stack with a layer of HfO₂, less this stack's.", "check_against_measurements": "This method missed its check: for six elements, differences between mean shifts were 0.32 V off, where 0.25 was allowed and predicting no change gives 0.44. That supports a large change's direction, and not its size. The other quantities are unchecked. No measured shift was compared for Ge. No measured shift was compared for Ra.", "limits": "There is no silicon channel, gate metal or fixed charge, and the layer was put at the interface by hand. The potentials have no explicit long-range electrostatics. PET-MAD's energies favour large dipoles more than r²SCAN's do, so it probably exaggerates differences between layers. The slab's free faces can set its gap. The melt's height is fixed by an assumed volume for each oxide, which the added thickness mostly repeats.", "note": "This is one small glass. Its step scatters from glass to glass by 0.6 to 1.2 V, depending on the layer, so only the mean of many is a prediction. A state's shares are as the DFT code divides it among the atoms, and another division would give other shares.", "zero_of_the_shifts": "The blank only adds HfO₂ to HfO₂, which should shift nothing, yet its vacuum step lies 0.26 ± 0.05 V from that of the stack with no layer, for an unknown cause. So the zero of these shifts is unsure by about that much, and those from the blank were mostly more negative than the measured ones.", "threshold_shift_of_all_cells_V": {"mean": -0.895, "standard_error": 0.082, "cells": 118, "mean_from_the_stack_with_no_layer": -0.644}, "r2SCAN": {"vacuum_step_hafnia_less_silica_eV": -0.571, "slab_gap_eV": 3.757, "highest_filled_state_shares": {"Si": 0.0, "O": 0.94, "Hf": 0.01, "Ra": 0.02, "Ge": 0.03}, "lowest_empty_state_shares": {"Si": 0.0, "O": 0.53, "Hf": 0.27, "Ra": 0.02, "Ge": 0.18}, "threshold_shift_V": -0.969, "largest_force_left_eV_per_angstrom": 0.085, "dopants": {"Ge": {"effective_coordination_number": 4.12, "oxygen_bond_angstrom": 1.785, "share_of_its_oxygens_on_Si": 0.24, "share_of_its_oxygens_on_Hf": 0.65}, "Ra": {"effective_coordination_number": 5.99, "oxygen_bond_angstrom": 2.819, "share_of_its_oxygens_on_Si": 0.42, "share_of_its_oxygens_on_Hf": 0.53}}, "Si_O_Si_bridges": 44, "oxygens_on_one_Si": 8, "O_O_bonds": 0}, "structure_from_the_learned_potentials": {"cell_angstrom": [10.5, 10.5, 30.0], "elements": "Si O Si O O O O Si Si Si O Si Si O O O O O Si O O O Si Si O O Si O O Si Si O Si O O O O O Si O O Si O O O O O Si Si O O O O Si Si O O O O O O Si Si O O O O Si O Si O O O Hf Hf O Hf Hf O Hf Hf O O O O O O O O O Hf Hf Hf O O O O O O O Hf Hf Hf Hf O O O O Hf O O O Hf O O Hf O O O O O Hf O O O O O Hf O O O O Hf O Hf Hf Hf Hf O O O O O Hf O Ra O O O O Ge O Ge Ge Ra O Ra O O O O Ra O Ge", "tags": "11111001000011011001110101010110000100111000010100101100000111001011101122211121121121111122211112121112121211111212221211212212111211111211122111111111111111111111", "positions_angstrom": [[6.367, 6.991, 9.614], [0.458, 10.312, 12.406], [0.465, 3.49, 10.34], [7.484, 2.014, 11.678], [7.176, 0.361, 9.726], [4.228, 0.771, 6.062], [3.615, 0.023, 8.416], [0.179, 6.462, 10.223], [8.544, 1.323, 6.178], [1.654, 8.799, 6.682], [7.317, 7.693, 6.159], [6.32, 3.353, 6.214], [8.092, 6.006, 11.738], [7.067, 3.75, 9.761], [10.498, 6.438, 8.603], [6.714, 6.092, 10.924], [9.245, 6.833, 10.931], [3.289, 8.769, 6.513], [4.272, 9.977, 7.031], [6.358, 8.47, 10.3], [2.706, 7.063, 13.071], [9.829, 3.846, 14.747], [1.027, 1.058, 5.893], [5.723, 3.094, 9.188], [3.034, 5.487, 8.079], [5.251, 1.913, 10.186], [7.544, 6.204, 6.802], [1.28, 7.517, 10.834], [8.376, 9.32, 8.042], [6.375, 1.031, 10.922], [8.13, 3.278, 10.833], [3.107, 3.1, 7.188], [0.102, 6.146, 7.023], [7.594, 2.522, 5.629], [7.888, 10.376, 5.762], [9.44, 3.148, 9.911], [9.104, 5.886, 6.495], [1.35, 9.315, 8.224], [0.542, 4.529, 15.534], [9.746, 0.264, 10.033], [0.526, 5.015, 10.899], [2.081, 4.222, 7.723], [1.308, 1.248, 7.499], [0.946, 4.78, 6.716], [2.177, 1.953, 5.115], [5.445, 9.681, 16.046], [8.712, 1.345, 7.822], [5.359, 8.871, 11.544], [7.343, 9.203, 6.762], [6.665, 4.953, 6.221], [8.405, 4.424, 11.946], [1.139, 9.95, 5.635], [5.649, 10.444, 11.849], [3.936, 5.608, 9.373], [8.544, 0.18, 8.946], [5.803, 9.532, 7.154], [6.145, 2.661, 7.692], [0.892, 7.412, 6.374], [7.179, 6.339, 8.38], [0.642, 2.294, 11.455], [1.44, 3.536, 9.065], [0.476, 0.639, 11.064], [2.012, 0.276, 8.61], [4.918, 3.121, 5.377], [3.246, 5.883, 10.796], [10.025, 1.533, 5.533], [1.817, 0.557, 10.155], [2.794, 7.278, 11.475], [4.611, 4.183, 9.434], [3.613, 2.255, 5.888], [4.866, 6.866, 9.077], [5.656, 9.788, 19.317], [2.042, 9.709, 23.036], [9.048, 8.038, 24.166], [0.309, 5.601, 22.558], [3.908, 3.603, 18.065], [9.072, 2.723, 21.958], [7.383, 0.455, 19.843], [9.057, 4.612, 23.064], [2.109, 2.6, 18.063], [5.661, 7.928, 20.339], [7.298, 6.793, 24.294], [5.539, 1.823, 19.956], [7.207, 1.187, 21.781], [5.546, 1.645, 23.741], [7.206, 1.224, 18.0], [2.045, 9.933, 19.489], [4.604, 4.846, 13.819], [1.92, 4.586, 19.005], [9.091, 9.842, 19.241], [3.789, 0.31, 23.573], [7.29, 0.309, 23.585], [5.545, 8.046, 24.16], [0.255, 9.075, 20.932], [3.758, 3.761, 21.237], [0.301, 6.446, 20.601], [0.394, 1.208, 21.808], [3.8, 9.232, 24.876], [7.294, 6.377, 20.629], [9.048, 1.642, 23.757], [0.213, 0.481, 19.882], [1.705, 9.522, 17.349], [3.954, 0.202, 19.879], [3.808, 5.604, 22.557], [5.68, 4.469, 19.488], [2.047, 1.646, 23.739], [6.892, 4.215, 17.222], [2.037, 7.139, 22.36], [7.426, 5.486, 18.755], [3.787, 1.163, 21.723], [3.734, 6.235, 20.425], [1.202, 7.698, 18.497], [1.992, 2.7, 21.947], [5.559, 4.618, 23.054], [3.74, 1.078, 17.988], [0.287, 0.308, 23.584], [5.539, 7.138, 22.354], [3.798, 6.791, 24.297], [5.261, 2.022, 16.079], [0.294, 9.228, 24.885], [7.346, 8.97, 20.843], [4.912, 7.795, 16.709], [7.288, 9.23, 24.885], [1.664, 5.078, 14.438], [2.058, 4.616, 23.055], [0.299, 6.787, 24.303], [7.33, 3.687, 21.544], [7.313, 5.602, 22.556], [0.302, 3.721, 21.545], [0.792, 0.894, 17.857], [0.155, 5.745, 16.534], [5.547, 9.71, 23.024], [5.834, 2.712, 17.995], [8.862, 7.11, 18.593], [0.217, 5.786, 18.567], [9.071, 7.992, 20.438], [5.612, 2.69, 21.895], [2.044, 8.041, 24.165], [1.309, 3.347, 16.406], [9.176, 4.592, 18.957], [9.079, 1.744, 20.129], [9.051, 7.134, 22.358], [9.042, 9.705, 23.039], [1.914, 8.023, 20.406], [0.326, 9.232, 15.963], [6.918, 3.965, 14.628], [3.564, 6.769, 15.706], [3.845, 8.804, 20.768], [3.532, 8.805, 17.637], [6.583, 7.266, 15.52], [4.355, 0.528, 16.32], [5.898, 7.122, 18.394], [3.836, 4.659, 19.547], [3.296, 5.793, 14.277], [8.26, 9.357, 16.794], [5.679, 8.081, 12.917], [0.594, 1.402, 14.481], [3.809, 8.516, 11.176], [8.261, 9.125, 14.121], [1.943, 1.995, 19.975], [2.728, 0.212, 15.74], [0.165, 7.831, 13.854], [7.985, 6.537, 13.254], [7.059, 7.926, 13.98]]}, "structure_after_r2SCAN": {"cell_angstrom": [10.5, 10.5, 30.0], "elements": "Si O Si O O O O Si Si Si O Si Si O O O O O Si O O O Si Si O O Si O O Si Si O Si O O O O O Si O O Si O O O O O Si Si O O O O Si Si O O O O O O Si Si O O O O Si O Si O O O Hf Hf O Hf Hf O Hf Hf O O O O O O O O O Hf Hf Hf O O O O O O O Hf Hf Hf Hf O O O O Hf O O O Hf O O Hf O O O O O Hf O O O O O Hf O O O O Hf O Hf Hf Hf Hf O O O O O Hf O Ra O O O O Ge O Ge Ge Ra O Ra O O O O Ra O Ge", "tags": "11111001000011011001110101010110000100111000010100101100000111001011101122211121121121111122211112121112121211111212221211212212111211111211122111111111111111111111", "positions_angstrom": [[6.355, 7.012, 9.604], [0.423, 10.458, 12.433], [0.436, 3.553, 10.325], [7.467, 2.056, 11.653], [7.176, 0.371, 9.714], [4.228, 0.771, 6.062], [3.615, 0.023, 8.416], [0.149, 6.508, 10.232], [8.544, 1.323, 6.178], [1.654, 8.799, 6.682], [7.317, 7.693, 6.159], [6.32, 3.353, 6.214], [8.051, 6.091, 11.796], [7.026, 3.806, 9.768], [10.498, 6.438, 8.603], [6.694, 6.151, 10.933], [9.225, 6.867, 10.963], [3.289, 8.769, 6.513], [4.272, 9.977, 7.031], [6.316, 8.508, 10.248], [2.587, 7.273, 13.031], [9.531, 4.133, 14.854], [1.027, 1.058, 5.893], [5.701, 3.125, 9.186], [3.034, 5.487, 8.079], [5.245, 1.921, 10.153], [7.544, 6.204, 6.802], [1.238, 7.596, 10.766], [8.376, 9.32, 8.042], [6.376, 1.059, 10.902], [8.086, 3.36, 10.859], [3.107, 3.1, 7.188], [0.102, 6.146, 7.023], [7.594, 2.522, 5.629], [7.888, 10.376, 5.762], [9.395, 3.257, 9.926], [9.104, 5.886, 6.495], [1.35, 9.315, 8.224], [0.218, 4.902, 15.592], [9.751, 0.292, 10.019], [0.538, 5.067, 10.888], [2.081, 4.222, 7.723], [1.308, 1.248, 7.499], [0.946, 4.78, 6.716], [2.177, 1.953, 5.115], [5.176, 10.131, 16.116], [8.712, 1.345, 7.822], [5.298, 8.922, 11.48], [7.343, 9.203, 6.762], [6.665, 4.953, 6.221], [8.325, 4.496, 11.995], [1.139, 9.95, 5.635], [5.621, 10.482, 11.813], [3.912, 5.634, 9.393], [8.544, 0.18, 8.946], [5.803, 9.532, 7.154], [6.145, 2.661, 7.692], [0.892, 7.412, 6.374], [7.179, 6.339, 8.38], [0.633, 2.362, 11.42], [1.406, 3.547, 9.043], [0.47, 0.713, 11.06], [2.012, 0.276, 8.61], [4.918, 3.121, 5.377], [3.225, 5.966, 10.801], [10.025, 1.533, 5.533], [1.808, 0.586, 10.146], [2.731, 7.376, 11.442], [4.574, 4.197, 9.456], [3.613, 2.255, 5.888], [4.865, 6.858, 9.045], [5.302, 10.347, 19.403], [1.699, 10.296, 23.091], [8.705, 8.625, 24.222], [-0.034, 6.188, 22.613], [3.588, 4.083, 18.164], [8.731, 3.294, 22.006], [7.058, 0.991, 19.903], [8.715, 5.199, 23.119], [1.799, 3.095, 18.119], [5.321, 8.492, 20.374], [6.956, 7.38, 24.349], [5.21, 2.389, 20.022], [6.867, 1.762, 21.841], [5.203, 2.233, 23.796], [6.875, 1.745, 18.073], [1.734, 10.455, 19.544], [4.19, 4.95, 13.933], [1.597, 5.123, 19.047], [8.752, 10.379, 19.281], [3.446, 0.898, 23.628], [6.947, 0.897, 23.64], [5.203, 8.634, 24.215], [-0.079, 9.635, 20.986], [3.408, 4.334, 21.291], [-0.036, 7.004, 20.661], [0.057, 1.777, 21.86], [3.458, 9.82, 24.932], [6.963, 6.95, 20.683], [8.706, 2.229, 23.812], [-0.12, 1.015, 19.925], [1.436, 10.036, 17.385], [3.61, 0.759, 19.977], [3.466, 6.192, 22.612], [5.332, 5.047, 19.56], [1.705, 2.233, 23.794], [6.598, 4.728, 17.309], [1.694, 7.726, 22.415], [7.096, 6.034, 18.812], [3.449, 1.748, 21.793], [3.388, 6.798, 20.472], [0.876, 8.214, 18.557], [1.642, 3.273, 22.005], [5.216, 5.206, 23.108], [3.404, 1.54, 18.053], [-0.055, 0.895, 23.639], [5.196, 7.725, 22.409], [3.455, 7.378, 24.352], [4.967, 2.495, 16.176], [-0.049, 9.815, 24.94], [7.012, 9.523, 20.903], [4.632, 8.22, 16.704], [6.945, 9.818, 24.94], [1.271, 5.566, 14.487], [1.715, 5.203, 23.11], [-0.044, 7.374, 24.358], [6.992, 4.266, 21.611], [6.971, 6.19, 22.611], [-0.041, 4.296, 21.614], [0.481, 1.405, 17.925], [-0.199, 6.102, 16.606], [5.205, 10.298, 23.08], [5.53, 3.242, 18.061], [8.548, 7.64, 18.626], [-0.128, 6.319, 18.616], [8.738, 8.551, 20.461], [5.278, 3.269, 21.946], [1.702, 8.628, 24.22], [1.103, 3.774, 16.407], [8.838, 5.141, 19.086], [8.748, 2.281, 20.199], [8.708, 7.722, 22.414], [8.699, 10.292, 23.094], [1.587, 8.569, 20.454], [0.098, 9.729, 16.008], [6.646, 4.369, 14.696], [3.359, 7.099, 15.7], [3.511, 9.367, 20.857], [3.223, 9.178, 17.634], [6.328, 7.591, 15.531], [4.099, 0.987, 16.412], [5.61, 7.678, 18.43], [3.488, 5.202, 19.6], [2.993, 6.054, 14.342], [7.981, 9.892, 16.762], [5.577, 8.116, 12.845], [0.437, 1.767, 14.483], [3.752, 8.597, 11.077], [8.05, 9.359, 14.069], [1.612, 2.53, 20.046], [2.496, 0.66, 15.801], [0.042, 8.181, 13.89], [7.885, 6.692, 13.284], [6.915, 8.103, 13.979]]}, "run_times": ["melt and quench of 2 cells with the learned potential PET-MAD, 64 runs (164 atoms): 2,034 to 4,594 s each on 4 vCPUs (AMD EPYC, Intel Xeon).", "r²SCAN relaxation, 128 runs (164 atoms): 271 to 3,019 s each on 16 vCPUs (AMD EPYC, Intel Xeon).", "HSE06 single point, 4 runs (164 atoms): 438 to 837 s each on 16 vCPUs (AMD EPYC, Intel Xeon)."]}